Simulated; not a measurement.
{"material": "amorphous Si₅₆Al₃₆Mg₈ oxide", "family": "silicate glasses and oxynitrides", "design": {"base": "Si", "second": "Al", "second_percent": 36, "third": "Mg", "third_percent": 8, "fourth": null, "fourth_percent": 0, "nitrogen": 0}, "nominal_atomic_percent": {"Al": 13.14, "Mg": 2.92, "O": 63.5, "Si": 20.44}, "method": "The learned potential PET-MAD-S 1.6 cooled 6 melts of about 101 atoms (starting temperature 3900 to 4300 K) at 87 to 95 K/ps, with its pressure corrected to DFT's, to 45% of their starting temperature, and then to 300 K in a few ps. r²SCAN+rVV10 then relaxed each glass's atoms and volume at 0 K. Springs kept the hot anions from pairing. So fast a quench leaves more disorder than a real glass has, and the composition may really crystallise or unmix. VASP then calculated the cells in r²SCAN+rVV10 at one k-point, without spin. A cell counts as relaxed if no force is over 0.15 eV/Å. A learned potential proposes how the ions follow a strain or a field, and directions in which it slides are pinned. That can leave one cell's modulus a fifth too high. The moduli are Voigt's averages, an upper bound. Neighbours are counted within 1.32 times the cation's usual distance to its three nearest anions, and their means are over the cations. The mean bond length averages each kind of bond's median. The formation energy is from the elements' crystals and molecules, whose runs had their own cutoff and k-meshes, with no correction. The electrons' responses are plain r²SCAN's. The spectrum is of independent electrons on a finer mesh, with the empty bands raised by HSE06's shift. Tauc's line is fitted where α is 30,000 to 200,000 per cm, and no gap is given where it ends well below the cells' lowest transitions. The index is at 633 nm, from ε∞ in a finite field, with that spectrum's dispersion.", "check_against_measurements": {"summary": "Against measurements on dense films and bulk glasses of oxides and oxynitrides, this method's mean error, and its root-mean-square error in a change, were: density 1% low and 5% (45 cases); Young's modulus 18% low and 21% (29 cases); index 1% high and 3% (34 cases); dielectric constant κ 3% low and 37% (76 cases); Tauc gap 13% low and 23% (31 cases, and 1 with no value). Over amorphous materials of all sorts, they were 1% high and 2% for 50 bond lengths, and 1% high and 13% for 53 coordination numbers. No formation energy or thermal conductivity was compared.", "properties": {"density": {"bar": "met", "least_change_taken_as_resolved": "12%"}, "Young's modulus": {"bar": "missed, with an error in a change of 21% (23% among films), against a bar of 11% and 64% for predicting no change", "least_change_taken_as_resolved": "26%"}, "refractive index": {"bar": "missed, with an error in a change of 4.1% among films, against a bar of 3.5% and 19% for predicting no change", "least_change_taken_as_resolved": "7%"}, "dielectric constant κ": {"bar": "missed, with an error in a change of 37% (45% among films), against a bar of 15% and 90% for predicting no change", "least_change_taken_as_resolved": "57%"}, "Tauc gap": {"bar": "missed, with an error in a change of 23%, against a bar of 9% and 39% for predicting no change", "least_change_taken_as_resolved": "26%"}, "mean bond length": {"bar": "missed, with an error in a change of 2.7% among films, against a bar of 2% and 22% for predicting no change", "least_change_taken_as_resolved": "4%"}, "mean coordination number": {"bar": "missed, with an error in a change of 13% (15% among films), against a bar of 10% and 69% for predicting no change", "least_change_taken_as_resolved": "17%"}}}, "density_g_per_cm3": {"mean": 2.58, "standard_error": 0.042, "cells": 6}, "youngs_modulus_gpa": {"mean": 90.019, "standard_error": 5.211, "cells": 6}, "refractive_index": {"mean": 1.544, "standard_error": 0.014, "cells": 4}, "static_dielectric_constant": {"mean": 5.608, "standard_error": 0.2, "cells": 4}, "tauc_gap_ev": {"mean": 6.416, "standard_error": 0.096, "cells": 4}, "mean_coordination": {"mean": 4.189, "standard_error": 0.014, "cells": 6}, "mean_bond_length_angstrom": {"mean": 1.727, "standard_error": 0.003, "cells": 6}, "formation_energy_ev_per_atom": {"mean": -3.024, "standard_error": 0.009, "cells": 6}, "reuss_lower_bound_on_youngs_modulus_gpa": 81.758, "neighbours": {"Al": {"O": {"number": 4.262, "median_distance_angstrom": 1.783}}, "Mg": {"O": {"number": 5.0, "median_distance_angstrom": 2.083}}, "O": {"Al": {"number": 0.883, "median_distance_angstrom": 1.783}, "Mg": {"number": 0.233, "median_distance_angstrom": 2.083}, "Si": {"number": 1.293, "median_distance_angstrom": 1.624}}, "Si": {"O": {"number": 4.024, "median_distance_angstrom": 1.624}}}, "spectrum": {"note": "Near and below the gap it includes the defect states that so fast a quench leaves.", "photon_energy_ev": [5.4, 5.9, 6.4, 6.9, 7.4, 7.9, 8.4, 8.9, 9.4], "epsilon_2": [0.0, 0.003, 0.026, 0.061, 0.144, 0.274, 0.463, 0.67, 0.844]}, "notes_on_the_results": {"remarks": ["HSE06's highest filled and lowest empty levels at Γ, which may be a defect's, lie 6.06, 5.76, 5.78, 5.54 eV apart in the cells. It puts the six levels on each side of the gap 1.15 eV further apart, on average, than r²SCAN does.", "Tauc's line is fitted to the cells' mean r²SCAN spectrum of independent electrons, raised by that much, where α is 30,000 to 200,000 cm⁻¹. α first reaches 10,000 cm⁻¹ at 6.80 eV and 100,000 cm⁻¹ at 8.35 eV.", "The cells' own indices are 1.549, 1.554, 1.569, 1.505, and those cells' mean density is 2.560 g/cm³."]}, "run_times": ["melt and quench on the learned potential PET-MAD-S 1.6 (with VASP's single points, to correct its pressure), 6 runs (96 to 104 atoms): 3,668 to 3,880 s each on 4 vCPUs (Intel Xeon).", "r²SCAN+rVV10 relaxation in VASP, 6 runs (96 to 104 atoms): 260 to 604 s each on 16 vCPUs (AMD EPYC).", "r²SCAN response to a field in VASP, 4 runs (96 to 104 atoms): 1,061 to 1,315 s each on 16 vCPUs (AMD EPYC, Intel Xeon).", "r²SCAN+rVV10 force constants in VASP, 4 runs (96 to 104 atoms): 426 to 529 s each on 16 vCPUs (AMD EPYC, Intel Xeon).", "r²SCAN+rVV10 elastic constants in VASP, 6 runs (96 to 104 atoms): 527 to 1,003 s each on 16 vCPUs (AMD EPYC, Intel Xeon).", "HSE06 levels in VASP, 4 runs (96 to 104 atoms): 167 to 301 s each on 16 vCPUs (AMD EPYC, Intel Xeon).", "r²SCAN optical spectrum in VASP, 4 runs (96 to 104 atoms): 293 to 701 s each on 16 vCPUs (AMD EPYC, Intel Xeon)."]}